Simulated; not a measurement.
{"formula": "HgH2SeBr2", "space_group": "Cmc2_1", "property": "spin–orbit splittings at the band edges", "method": {"name": "r²SCAN with spin–orbit coupling", "program": "dft", "known_error": "In our tests on 11 semiconductors with no atom heavier than tellurium, r²SCAN's split-off energies were typically 5% under the measured ones (in Carrier and Wei, arXiv:cond-mat/0403409), while its gaps are usually too narrow, and its spin splittings have had only one test against measurement (Sakano et al., arXiv:1205.3005)."}, "notes": ["The bands, and so the gap, were made self-consistent with spin–orbit coupling, with no atom moved.", "Coordinates of k are in the reciprocal axes of the conventional cell.", "The remaining notes are on the crystal's structure and ground state.", "The gap in r²SCAN+rVV10 is typically 20 to 30% too narrow, by our tests."], "caution": "The crystal's structure or ground state is in some doubt; see the notes after the results.", "structure": {"cell": {"a": 10.86, "b": 7.44, "c": 6.611}, "sites": [["Hg", "4a", 0, 0.1252, 0], ["H", "8b", 0.097, 0.3052, 0.398], ["Se", "4a", 0, 0.3892, 0.2708], ["Br", "8b", 0.1686, 0.1223, 0.6934]], "relaxed_in": "r²SCAN+rVV10", "starting_structure": "a calculated one from the Alexandria database"}, "values": {"r²SCAN_gap_without_the_coupling_eV": 2.28, "r²SCAN_gap_with_the_coupling_eV": 2.24, "valence_top_at": "near k = (1, 0.04, 0)", "conduction_bottom_at": "Γ", "valence_spin_splitting_meV": 5, "valence_spin_splitting_coefficient_α_eV_Å": 0.08, "conduction_spin_splitting_meV": 0, "conduction_spin_splitting_coefficient_α_eV_Å": 0.1}, "ground_state": {"method": "r²SCAN+rVV10", "program": "dft", "energy_above_hull_meV_per_atom": 28, "magnetic_order": "none"}, "notes_on_the_results": {"notes": ["Without the coupling, neither edge is a threefold level that lies clear of the other bands, so no split-off energy is given.", "Spins at the valence edge: the band's two branches lie 4.9 meV apart. The edge lies 0.035 Å⁻¹ from the zone-boundary point k = (1, 0, 0), where time reversal makes them meet, and 1.2 meV higher than the band there. Near that point they part by 2αk, with a linear coefficient α of 0.08 eV Å across [0 0 1] and next to nothing along it. The spins turn the opposite way to k as k goes round the point, in Dresselhaus's pattern. Their component along any one axis makes up at most 52% of their squared length, with each direction of k weighted by its splitting squared. Rashba's pattern makes up 0% of the spins' squared length, with the same weights.", "Spins at the conduction edge: the band's two branches lie within 1 meV of each other. Near Γ they part by 2αk, with a linear coefficient α of 0.10 eV Å along [1 0 0], 0.06 along [0 1 0], and next to nothing at right angles to both. The spins circle round the point at right angles to k, in Rashba's pattern. Their component along any one axis makes up at most 73% of their squared length, with each direction of k weighted by its splitting squared. Rashba's pattern makes up 94% of the spins' squared length, with the same weights.", "The remaining notes are on the crystal's structure and ground state.", "The crystal's relaxation moved far from the starting structure."]}, "run_times": {"this_property": ["r²SCAN single point, 2 runs (12 atoms): 11 s (36 k-points) and 23 s (150 k-points) on 4 vCPUs (Intel Xeon).", "r²SCAN single point with band energies, 2 runs (12 atoms, 36 k-points): 16 s (bands at 15 k-points) and 26 s (bands at 57 k-points) on 4 vCPUs (Intel Xeon).", "r²SCAN+SOC single point with band energies (12 atoms, 36 k-points, with a search for the band edges over many further k-points): 29 s on 16 vCPUs (Intel Xeon).", "Together these used 13 vCPU-minutes."]}}